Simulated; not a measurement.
{"formula": "Cu2BeSiS4", "space_group": "I-42m", "property": "Seebeck coefficient against doping and temperature", "of": {"carriers": "holes"}, "method": {"name": "Boltzmann equation at a constant relaxation time, on HSE06's bands with spin–orbit coupling, as our own script fitted them to its levels and r²SCAN's", "program": "The DFT code and BoltzTraP2 26.3.1"}, "notes": ["BoltzTraP2 interpolated the bands from 365 k-points that symmetry leaves distinct, and misses further points near the edges by about 1 meV.", "Each mass is that of one parabolic band with as many holes and the same conductivity or Seebeck coefficient.", "The values without an axis are for grains of all orientations side by side.", "While one sign of carrier conducts, the coefficient depends on how the relaxation time changes with energy, and not on its length. The second set of values has scattering in proportion to the density of states, which in doped crystals missed measurements by more, nearly always falling short, and sometimes had the wrong sign.", "Doping only moves the Fermi level in the static crystal's bands, which is crude at 10²¹ per cm³. Phonon drag and polarons are left out, and whether the crystal can be so doped or so heated isn't calculated.", "The remaining notes are on the crystal's structure and ground state.", "r²SCAN puts Cu's and Ag's filled d levels too high, so such a compound's gap is typically 0.6 to 1.1 eV too narrow, and can close."], "caution": "Some of these results are doubtful; see the notes after them.", "structure": {"cell": {"a": 5.005, "c": 10.596}, "sites": [["Cu", "4d", 0, 0.5, 0.25], ["Be", "2a", 0, 0, 0], ["Si", "2b", 0, 0, 0.5], ["S", "8i", 0.2493, 0.2493, 0.1158]], "relaxed_in": "r²SCAN", "starting_structure": "a calculated one, made by putting other elements into a structure from the Materials Project or the Crystallography Open Database and relaxing it with the learned potential PET-OMat"}, "values": {"net_doping_per_cm3": [1e+18, 1e+19, 1e+20, 1e+21], "seebeck_coefficient_microvolt_per_K": {"300 K": [551, 355, 170, 59], "600 K": [655, 457, 266, 122], "900 K": [730, 532, 338, 171]}, "seebeck_coefficient_with_scattering_by_density_of_states_microvolt_per_K": {"300 K": [481, 288, 119, 2], "600 K": [580, 382, 191, 34], "900 K": [640, 442, 246, 75]}, "seebeck_coefficient_by_axis_microvolt_per_K": {"a": {"300 K": [554, 357, 172, 64], "600 K": [662, 464, 273, 132], "900 K": [741, 543, 348, 182]}, "c": {"300 K": [547, 351, 167, 49], "600 K": [644, 446, 254, 103], "900 K": [711, 513, 318, 148]}}, "conductivity_over_relaxation_time_1e18_per_ohm_m_s": {"300 K": [0.034, 0.34, 3.3, 25], "600 K": [0.029, 0.29, 2.8, 23], "900 K": [0.024, 0.24, 2.4, 20]}, "conductivity_over_relaxation_time_by_axis_1e18_per_ohm_m_s": {"a": {"300 K": [0.031, 0.31, 3.0, 24], "600 K": [0.027, 0.27, 2.7, 22], "900 K": [0.023, 0.23, 2.3, 21]}, "c": {"300 K": [0.041, 0.41, 3.9, 27], "600 K": [0.034, 0.33, 3.2, 24], "900 K": [0.026, 0.26, 2.5, 20]}}, "fermi_level_below_the_valence_band_top_eV": {"300 K": [-0.09, -0.03, 0.04, 0.2], "600 K": [-0.26, -0.14, -0.01, 0.17], "900 K": [-0.45, -0.27, -0.09, 0.13]}, "conductivity_mass_in_electron_masses": {"300 K": [0.83, 0.83, 0.85, 1.1], "600 K": [0.96, 0.96, 0.99, 1.2], "900 K": [1.2, 1.2, 1.2, 1.4]}, "seebeck_mass_in_electron_masses": {"300 K": [1.6, 1.6, 1.6, 2.0], "600 K": [1.7, 1.8, 1.8, 2.3], "900 K": [2.1, 2.1, 2.1, 2.5]}, "highest_power_factor_over_relaxation_time_1e10_W_per_m_K2_s": {"300 K": 9.8, "600 K": 34, "900 K": 59}, "doping_at_that_power_factor_per_cm3": {"300 K": 1e+20, "600 K": 1e+21, "900 K": 1e+21}, "seebeck_coefficient_at_that_power_factor_microvolt_per_K": {"300 K": 143, "600 K": 122, "900 K": 171}, "gap_of_these_bands_eV": 2.7}, "ground_state": {"method": "r²SCAN", "program": "dft", "energy_above_hull_meV_per_atom": 35, "magnetic_order": "none"}, "notes_on_the_results": {"notes": ["The bands are r²SCAN's, corrected by a fit to HSE06's own levels at 54 k-points. Near the edges the fit misses a point that is left out of it by about 9 meV, on average.", "The bands have a gap of 2.70 eV, against a gap of 1.84 eV in r²SCAN with spin–orbit coupling.", "Within 0.3 eV of their top, the valence bands have maxima at Γ (one valley), at Γ (one valley, 0.02 eV lower) and at the zone-boundary point k = (0.5, 0.5, 0) (2 valleys, 0.24 eV lower). Here k is in the reciprocal axes of the conventional cell. Near the conduction band's bottom the fit misses one of HSE06's own levels by 36 meV. Valleys with a barrier of under 15 meV between them count as one.", "The highest power factor is sought among the dopings of 10¹⁷ to 10²¹ per cm³ that give the coefficient the carriers' own sign, and leave the Fermi level within 0.5 eV of the gap. At 600 and 900 K it is still rising at one of those limits.", "The remaining notes are on the crystal's structure and ground state.", "The crystal lies 35 meV per atom above another structure of this formula, one from our own calculations in space group I-4."], "on_the_method": {"known_error": "In our only tests with gaps over 1 eV in r²SCAN, on three oxides and TiCoSb, whose gaps reach 2.2 eV, it fell short of all 14 measured coefficients, typically by a third."}}, "run_times": {"this_property": ["r²SCAN+SOC single point with band energies, 3 runs (8 atoms, 75 k-points): from 12 s (bands at 38 k-points) to 32 s (bands at 191 k-points) on 16 vCPUs (AMD EPYC), summing to 68 s.", "r²SCAN+SOC single point with band energies, 4 runs (8 atoms, 75 k-points): from 11 s (bands at 4 k-points) to 16 s (bands at 14 k-points) on 4 vCPUs (AMD EPYC), summing to 56 s.", "Gaussian-process model of a hybrid's correction to the bands, 4 runs: 2 s each on 4 vCPUs (AMD EPYC), summing to 8 s.", "HSE06+SOC single point with band energies, 3 runs (8 atoms, 75 k-points, light settings): from 89 s (bands at 12 k-points) to 1.8 min (bands at 18 k-points) on 16 vCPUs (AMD EPYC), summing to 4.9 min.", "BoltzTraP2, band interpolation and Boltzmann transport (8 atoms, 14 bands, 365 irreducible k-points): 19 s on 4 vCPUs (AMD EPYC).", "BoltzTraP2, band interpolation and search for valleys (8 atoms, 14 bands, 365 irreducible k-points): 15 s on 4 vCPUs (AMD EPYC).", "Together these used 1.7 vCPU-hours."]}}